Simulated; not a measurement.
{"formula": "MnNiSb", "space_group": "F-43m", "property": "sound speeds, the Debye temperature, and rough estimates of the thermal conductivity", "method": {"name": "Christoffel's equation for sound, starting from the crystal as relaxed in vdW-DF3-opt2", "program": "VASP 6.6.1", "run_in": "vdW-DF3-opt2", "by_quantity": ["Debye temperature, longitudinal speed of sound, transverse speed of sound: vdW-DF3-opt2, from the elastic constants"], "in_general": "The elastic constants, from strained cells in the ground state's own method, give the speeds and the Debye temperature. Cahill's model gives the conductivity of a glass, and Slack's formula a rough one for the crystal, with no scattering calculated and the anharmonicity guessed from Poisson's ratio. In our test on 51 measured crystals, with r²SCAN's elastic constants, Slack's was typically off by a factor of 2.6, either way. The ground state's own program gives the stresses. Our own scripts fit the elastic constants to them, and apply the published formulas."}, "structure": {"cell": {"a": 5.867}, "sites": [["Mn", "4a", 0, 0, 0], ["Ni", "4c", 0.25, 0.25, 0.25], ["Sb", "4b", 0.5, 0.5, 0.5]], "relaxed_in": "vdW-DF3-opt2", "starting_structure": "a measured one from the Crystallography Open Database"}, "values": {"longitudinal_sound_speed_of_a_polycrystal_in_km/s": 4.9, "shear_sound_speed_of_a_polycrystal_in_km/s": 2.55, "Debye_mean_of_the_sound_speeds_in_km/s": 2.85, "highest_sound_speed_in_any_direction_in_km/s": 4.98, "lowest_sound_speed_in_any_direction_in_km/s": 2.38, "acoustic_impedance_of_a_polycrystal_in_MRayl": 37.9, "Debye_temperature_from_the_elastic_constants_in_K": 332, "least_lattice_thermal_conductivity_at_300_K_by_Cahill's_model_in_W/(m_K)": 0.78, "lattice_thermal_conductivity_at_300_K_by_Slack's_formula_in_W/(m_K)": null}, "notes_on_the_results": {"notes": ["Sound, from the elastic constants by VASP's vdW-DF3-opt2: in a polycrystal 4.90 km/s lengthwise and 2.55 in shear, from a bulk modulus of 118 GPa, a shear modulus of 50.5 GPa and a density of 7.74 g/cm³. Its acoustic impedance is 37.9 MRayl.", "The three waves' speeds in km/s are 4.78, 2.67 and 2.67 along a. Over all directions they range from 2.38 to 4.98.", "Debye temperature: 332 K, from a mean speed of 2.85 km/s, which is over the single crystal's directions and weights the slowest waves most.", "Cahill's model gives 0.78 W/(m K) at 300 K for the conductivity that its lattice would have as a glass, which is roughly the least that it could have.", "In vdW-DF3-opt2 it is a metal, whose electrons carry and scatter heat, so Slack's estimate is left out."]}, "run_times": {"this_calculation": ["The learned potential PET-OMat, finite-difference Hessian to precondition DFT's relaxation, 3 runs (3 atoms): 1 to 10 s each on 4 vCPUs (Intel Xeon), summing to 21 s.", "VASP, vdW-DF3-opt2 relaxation in a fixed cell for the elastic constants, 3 runs (3 atoms, 18×18×18 k-mesh, spin-polarised): from 2.2 min (1 step) to 19 min (3 steps) on 16 vCPUs, summing to 39 min.", "Together these used 10 vCPU-hours."]}}